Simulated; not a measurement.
{"title": "The residual resistivity of Ta (bcc) with Ar on sites of Ta, 6.0 for each 100 of all its sites", "composition, at.%": {"Ta": 94.0, "Ar": 6.0}, "the perfect crystal": "Ta (bcc), Im-3m (229)", "series": ["The residual resistivity of Ta (bcc) with Ar on sites of Ta", "The residual resistivity of Ta (bcc) with defects, about 6 for each 100 of all the crystal's sites", "The residual resistivity of metals with Ar on sites of the host, about 6 for each 100 of all the crystal's sites"], "method": "The Kubo–Greenwood formula, summed by our own script on the levels and velocities of plane-wave PAW DFT in VASP 6.6.1, in r²SCAN, PBEsol and LDA, all on structures that PBEsol relaxed at 400 eV on 2×2×2 k-points. Each method has one self-consistent run on each cell, on 8 other inequivalent k-points, at 400 eV, with a Gaussian smearing of 0.1 eV and the PBE PAW datasets Ar and Ta. The runs have no spin, and no moments were tried. A periodic cell conducts perfectly by itself, so each one's conductivity, as a mean over directions, was summed with an added scattering rate η of 0.1 to 0.5 eV (a Lorentzian's half width), and fitted to 1/(ρ + aη) + cη. The result is the cells' mean ρ, and the extrapolation is our own. The atoms are at rest, so it leaves out phonons, as well as grain boundaries, surfaces, spin–orbit coupling and localisation beyond the cell.", "structures found by": "Three supercells of different shapes each had 200 Ta sites. In each, 12 random Ta atoms were replaced by Ar. Each cell was shaken and relaxed on the learned potential PET-MAD, and PBEsol then relaxed its atoms and its cell. The disorder is frozen in, and wasn't annealed. We didn't calculate whether the crystal would hold so much, or would hold it in this form, so a real film may instead have other defects, clusters or a second phase.", "our tests": "We compared about 680 of our results with about 3 defects for each 100 sites, in PBEsol, with the dilute limit by another method and program, which they needn't match exactly. In hosts with ample carriers, about 530 defects with no spin gave a median of 0.99 times that limit, with four fifths between 0.78 and 1.22 times, and all between 0.3 and 2.5. Another 70 weak scatterers, whose limit is under 5 µΩ·cm, gave 0.8 to 2.3 times, and 34 that were run with spin 0.2 to 1.9. In semimetals and other hosts with few carriers, 46 gave 0.1 to 3.3 times. That leaves out the cases that we call unresolved and ten whose guests lay in another place, and no larger amount was compared. The functionals share these errors, so their spread is no bound on them.", "lab check": "This method narrowly passed its lab check on crystals. r²SCAN (or PBEsol, for three with moments) was off by a factor of 1.32 on average, where our limit for passing is 1.35, against the measured residual resistivities of 21 crystals with 2 to 26% of vacancies or solutes. It gave 0.6 to 1.3 times the measured value, but 3.5 times for one nitride whose perfect crystal is unstable. It put in the right order all ten pairs that differ only in amount, and whose measured values differ by over 20%. None had interstitials or exchanged atoms, and none was of NiAl, TiN, Ru, Mo, Rh or Ir.", "doubts": ["Some of these results are doubtful; see the notes after them."], "results": {"r²SCAN": {"the residual resistivity, in µΩ·cm": 47.1, "the same from each cell alone, µΩ·cm": [49.2, 43.3, 48.7], "the same from η of 0.2 to 0.6 eV, µΩ·cm": 47.8, "the same for the perfect crystal, which should give zero, µΩ·cm": 0.0, "states at the Fermi level, per eV and atom": 1.0, "the perfect crystal's states there": 1.2}, "PBEsol": {"the residual resistivity, in µΩ·cm": 44.3, "the same from each cell alone, µΩ·cm": [46.4, 41.0, 45.7], "the same from η of 0.2 to 0.6 eV, µΩ·cm": 45.0, "the same for the perfect crystal, which should give zero, µΩ·cm": 0.0, "states at the Fermi level, per eV and atom": 1.1, "the perfect crystal's states there": 1.3}, "LDA": {"the residual resistivity, in µΩ·cm": 43.2, "the same from each cell alone, µΩ·cm": [45.1, 40.1, 44.3], "the same from η of 0.2 to 0.6 eV, µΩ·cm": 43.8, "the same for the perfect crystal, which should give zero, µΩ·cm": 0.0, "states at the Fermi level, per eV and atom": 1.1, "the perfect crystal's states there": 1.3}}, "the methods' range, as % of their mean": 9, "the resistivity over the number of defects for each 100 of all the sites, µΩ·cm": {"r²SCAN": 7.9, "PBEsol": 7.4, "LDA": 7.2}, "each element's rough share of the states at the Fermi level within the atoms' spheres, in r²SCAN, %": {"Ta": 99, "Ar": 1}, "the relaxed cells, in PBEsol": {"density, g/cm³": 16.1, "the perfect crystal's density, g/cm³": 17.1, "swelling over the perfect crystal with as many sites, % by volume (unsure by 0.5 points or more)": 1.6, "the largest principal strain of any cell against the perfect crystal, at equal volumes, % (unsure by up to 2 points)": 0.4, "rms move of the atoms from their sites, Å": 0.21, "shortest and typical distance from an atom of the first element to the nearest of the second, Å": {"Ar–Ar": [2.61, 3.34], "Ar–Ta": [2.51, 2.59], "Ta–Ta": [2.61, 2.77]}}, "the first cell": {"vectors, Å": [[-3.29, -6.574, -13.134], [3.287, -13.145, 6.567], [-14.834, -1.649, 4.935]], "atoms, Å": [["Ar", -4.95, -18.11, -4.36], ["Ar", -10.94, -5.0, -4.94], ["Ar", -1.34, -14.04, -1.39], ["Ar", 0.04, -13.09, 0.74], ["Ar", -9.89, -8.79, 0.02], ["Ar", -9.86, -5.95, 0.02], ["Ar", -9.31, -13.16, 6.58], ["Ar", -1.69, -5.01, -2.32], ["Ar", -0.05, -9.35, 3.31], ["Ar", -5.42, -8.21, 5.11], ["Ar", -1.66, -4.94, 0.52], ["Ar", -10.95, -4.89, 4.95], ["Ta", -9.9, -19.74, -3.29], ["Ta", -8.31, -18.06, -4.97], ["Ta", -6.53, -16.45, -6.61], ["Ta", -6.67, -19.79, -3.29], ["Ta", -3.31, -16.46, -6.47], ["Ta", -1.61, -14.79, -8.18], ["Ta", -1.58, -18.04, -4.91], ["Ta", -14.86, -14.82, -4.88], ["Ta", -13.21, -13.21, -6.45], ["Ta", -14.86, -18.08, -1.63], ["Ta", -13.19, -16.44, -3.25], ["Ta", -11.53, -14.8, -4.88], ["Ta", -9.92, -13.08, -6.49], ["Ta", -8.19, -11.45, -8.24], ["Ta", -6.55, -9.9, -9.9], ["Ta", -4.96, -8.11, -11.48], ["Ta", -13.22, -19.71, 0.03], ["Ta", -11.53, -18.07, -1.61], ["Ta", -9.92, -16.42, -3.25], ["Ta", -8.23, -14.81, -4.86], ["Ta", -6.58, -13.14, -6.57], ["Ta", -4.95, -11.51, -8.17], ["Ta", -3.31, -9.89, -9.91], ["Ta", -8.26, -18.09, -1.73], ["Ta", -6.66, -16.39, -3.28], ["Ta", -4.97, -14.73, -4.94], ["Ta", -3.29, -13.17, -6.59], ["Ta", -1.66, -11.51, -8.22], ["Ta", -4.96, -18.08, -1.56], ["Ta", -3.17, -16.32, -3.2], ["Ta", -1.65, -14.79, -4.98], ["Ta", -0.05, -16.41, -3.25], ["Ta", -16.49, -9.84, -6.54], ["Ta", -14.83, -8.14, -8.2], ["Ta", -14.87, -11.51, -4.83], ["Ta", -13.17, -9.8, -6.5], ["Ta", -11.56, -8.23, -8.21], ["Ta", -14.82, -14.79, -1.62], ["Ta", -13.19, -13.17, -3.26], ["Ta", -11.57, -11.52, -4.89], ["Ta", -9.87, -9.88, -6.6], ["Ta", -8.21, -8.24, -8.26], ["Ta", -6.53, -6.63, -9.83], ["Ta", -13.19, -16.44, 0.02], ["Ta", -11.55, -14.81, -1.63], ["Ta", -9.91, -13.13, -3.27], ["Ta", -8.24, -11.54, -4.94], ["Ta", -6.58, -9.87, -6.59], ["Ta", -4.92, -8.26, -8.23], ["Ta", -3.29, -6.58, -9.84], ["Ta", -11.61, -18.09, 1.66], ["Ta", -9.91, -16.5, 0.01], ["Ta", -8.28, -14.8, -1.64], ["Ta", -6.62, -13.16, -3.29], ["Ta", -4.95, -11.52, -4.93], ["Ta", -3.29, -9.87, -6.58], ["Ta", -1.68, -8.23, -8.22], ["Ta", -6.63, -16.4, -0.07], ["Ta", -5.02, -14.81, -1.67], ["Ta", -3.36, -13.18, -3.32], ["Ta", -1.67, -11.53, -4.93], ["Ta", -3.31, -16.47, -0.02], ["Ta", 0.07, -13.12, -3.41], ["Ta", -0.01, -16.57, -0.02], ["Ta", -14.84, -8.21, -4.94], ["Ta", -13.2, -6.54, -6.57], ["Ta", -14.86, -11.54, -1.62], ["Ta", -13.21, -9.88, -3.28], ["Ta", -11.55, -8.28, -4.93], ["Ta", -9.88, -6.66, -6.66], ["Ta", -13.15, -13.14, 0.0], ["Ta", -11.51, -11.5, -1.6], ["Ta", -9.89, -9.9, -3.35], ["Ta", -8.23, -8.25, -4.95], ["Ta", -6.58, -6.6, -6.58], ["Ta", -4.95, -5.0, -8.21], ["Ta", -13.09, -16.46, 3.29], ["Ta", -11.55, -14.82, 1.65], ["Ta", -9.9, -13.22, 0.0], ["Ta", -8.28, -11.51, -1.63], ["Ta", -6.61, -9.9, -3.31], ["Ta", -4.95, -8.27, -4.95], ["Ta", -3.29, -6.6, -6.58], ["Ta", -9.92, -16.48, 3.27], ["Ta", -8.26, -14.76, 1.63], ["Ta", -6.63, -13.15, -0.01], ["Ta", -4.98, -11.55, -1.67], ["Ta", -3.3, -9.89, -3.3], ["Ta", -1.66, -8.25, -4.92], ["Ta", -6.63, -16.44, 3.32], ["Ta", -5.0, -14.83, 1.64], ["Ta", -3.47, -13.18, 0.03], ["Ta", -1.68, -11.4, -1.68], ["Ta", -14.82, -11.55, 1.65], ["Ta", -1.76, -14.89, 1.72], ["Ta", 1.7, -14.89, 1.67], ["Ta", -16.49, -6.59, -3.29], ["Ta", -14.86, -8.25, -1.65], ["Ta", -13.21, -6.59, -3.28], ["Ta", -13.24, -9.9, 0.01], ["Ta", -11.68, -8.27, -1.77], ["Ta", -9.88, -6.74, -3.3], ["Ta", -8.17, -4.96, -4.95], ["Ta", -13.13, -13.18, 3.28], ["Ta", -11.52, -11.51, 1.63], ["Ta", -8.11, -8.29, -1.77], ["Ta", -6.58, -6.6, -3.31], ["Ta", -4.95, -4.96, -4.93], ["Ta", -11.47, -14.83, 4.93], ["Ta", -9.91, -13.16, 3.21], ["Ta", -8.28, -11.5, 1.6], ["Ta", -6.56, -9.91, -0.02], ["Ta", -4.96, -8.26, -1.67], ["Ta", -3.38, -6.69, -3.32], ["Ta", -1.66, -4.96, -5.02], ["Ta", -9.92, -16.52, 6.58], ["Ta", -8.24, -14.89, 4.85], ["Ta", -6.64, -13.18, 3.27], ["Ta", -5.0, -11.55, 1.65], ["Ta", -3.31, -9.9, 0.0], ["Ta", -1.68, -8.3, -1.6], ["Ta", -4.97, -14.81, 4.92], ["Ta", -3.35, -13.17, 3.27], ["Ta", -1.8, -11.46, 1.68], ["Ta", -0.01, -9.84, -0.07], ["Ta", -1.71, -14.77, 4.93], ["Ta", -0.02, -13.18, 3.4], ["Ta", -13.14, -13.09, 6.65], ["Ta", -14.84, -4.96, -1.64], ["Ta", -14.77, -8.33, 1.67], ["Ta", -13.29, -6.66, 0.04], ["Ta", -11.64, -4.97, -1.61], ["Ta", -13.18, -9.91, 3.31], ["Ta", -11.68, -8.28, 1.81], ["Ta", -8.2, -4.94, -1.73], ["Ta", -6.62, -3.32, -3.29], ["Ta", -11.56, -11.6, 4.95], ["Ta", -9.87, -9.91, 3.37], ["Ta", -8.06, -8.26, 1.8], ["Ta", -6.56, -6.61, 0.0], ["Ta", -5.02, -4.95, -1.62], ["Ta", -3.39, -3.24, -3.31], ["Ta", -11.58, -14.8, 8.2], ["Ta", -8.22, -11.48, 4.87], ["Ta", -6.59, -9.94, 3.25], ["Ta", -4.95, -8.23, 1.61], ["Ta", -3.43, -6.71, 0.03], ["Ta", -8.23, -14.88, 8.3], ["Ta", -6.54, -13.17, 6.57], ["Ta", -4.94, -11.6, 4.94], ["Ta", -3.41, -9.87, 3.31], ["Ta", -1.75, -8.3, 1.61], ["Ta", 0.16, -6.72, 0.11], ["Ta", -3.31, -13.14, 6.55], ["Ta", -1.7, -11.51, 4.87], ["Ta", -0.03, -13.1, 6.53], ["Ta", 1.64, -11.48, 4.93], ["Ta", -14.77, -4.9, 1.69], ["Ta", -13.15, -6.6, 3.36], ["Ta", -11.65, -4.96, 1.65], ["Ta", -9.9, -3.2, 0.01], ["Ta", -13.09, -9.94, 6.58], ["Ta", -11.55, -8.32, 4.95], ["Ta", -9.87, -6.71, 3.34], ["Ta", -8.21, -4.94, 1.72], ["Ta", -6.63, -3.32, -0.01], ["Ta", -11.44, -11.53, 8.25], ["Ta", -9.9, -9.82, 6.61], ["Ta", -8.32, -8.22, 4.95], ["Ta", -6.57, -6.52, 3.27], ["Ta", -5.0, -4.95, 1.64], ["Ta", -3.45, -3.16, 0.0], ["Ta", -1.66, -1.58, -1.62], ["Ta", -9.91, -13.16, 9.94], ["Ta", -8.26, -11.48, 8.3], ["Ta", -6.66, -9.94, 6.61], ["Ta", -3.22, -6.55, 3.26], ["Ta", 0.01, -3.08, 0.05], ["Ta", -1.65, -8.2, 4.99], ["Ta", -0.02, -6.4, 3.25], ["Ta", -13.21, -3.27, 3.29], ["Ta", -13.11, -6.56, 6.6], ["Ta", -9.87, -3.28, 3.25], ["Ta", -8.23, -1.64, 1.62], ["Ta", -8.14, -4.94, 4.94], ["Ta", -6.59, -3.28, 3.28], ["Ta", -4.96, -1.7, 1.62], ["Ta", 0.0, -19.71, -6.57]]}, "notes_on_the_results": {"doubts": ["In the relaxation up to 12 of a cell's atoms on sites moved by over 0.6 Å, so many of its defects may have changed their form, and the name says only how they began."]}, "run_times": ["relaxations with the learned potential PET-MAD, and not DFT, 4 runs (200 atoms): 35 to 104 s each on 4 vCPUs (AMD EPYC, Intel Xeon).", "PBEsol relaxation, in VASP, 8 runs (200 atoms): 259 to 5,134 s each on 32 vCPUs (AMD EPYC, Intel Xeon).", "r²SCAN single point with optical matrix elements, in VASP, 6 runs (200 atoms): 2,921 to 4,183 s each on 32 vCPUs (AMD EPYC, Intel Xeon).", "PBEsol single point with optical matrix elements, in VASP, 6 runs (200 atoms): 925 to 2,964 s each on 32 vCPUs (AMD EPYC, Intel Xeon).", "LDA single point with optical matrix elements, in VASP, 6 runs (200 atoms): 1,363 to 3,698 s each on 32 vCPUs (AMD EPYC, Intel Xeon)."]}